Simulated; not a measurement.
{"material": "amorphous SiO₂/largely crystalline HfO₂ with an oxide layer of 75% Tl and 25% La", "family": "dipole layers between amorphous silica and largely crystalline hafnia", "design": {"dopant": "Tl", "codopant": "La", "share": 25}, "added_cations_1e14_per_cm2": {"La": 1.81, "Tl": 5.44}, "method": "Learned potentials made this structure. NEP89 quenched the two films, and PET-MAD relaxed them, and then, with every mass set to 25 u, melted the middle of the stack at 5000 K, held it at 3200 K for 4.5 ps, cooled it to 1400 K in 9 ps and then to 100 K, and relaxed it. r²SCAN at 500 eV (PAW, Γ point, dipole correction) then relaxed it for up to 12 steps, towards 0.12 eV/Å. Atoms tagged 0 stayed where the potentials put them, and those tagged 2 moved as one body. The undoped stacks' and crystalline oxides' values were calculated beforehand in the DFT code, with the same PAW files. A threshold shift is the vacuum step of a blank, which is the same stack with a layer of HfO₂, less this stack's.", "check_against_measurements": "This method missed its check: for six elements, differences between mean shifts were 0.32 V off, where 0.25 was allowed and predicting no change gives 0.44. That supports a large change's direction, and not its size. The other quantities are unchecked. No measured shift was compared for Tl.", "limits": "There is no silicon channel, gate metal or fixed charge, and the layer was put at the interface by hand. The potentials have no explicit long-range electrostatics. PET-MAD's energies favour large dipoles more than r²SCAN's do, so it probably exaggerates differences between layers. The slab's free faces can set its gap. The melt's height is fixed by an assumed volume for each oxide, which the added thickness mostly repeats.", "note": "This is one small glass. Its step scatters from glass to glass by 0.6 to 1.2 V, depending on the layer, so only the mean of many is a prediction. A state's shares are as the DFT code divides it among the atoms, and another division would give other shares.", "zero_of_the_shifts": "The blank only adds HfO₂ to HfO₂, which should shift nothing, yet its vacuum step lies 0.26 ± 0.05 V from that of the stack with no layer, for an unknown cause. So the zero of these shifts is unsure by about that much, and those from the blank were mostly more negative than the measured ones.", "threshold_shift_of_all_cells_V": {"mean": -1.09, "standard_error": 0.087, "cells": 125, "mean_from_the_stack_with_no_layer": -0.82}, "r2SCAN": {"vacuum_step_hafnia_less_silica_eV": -1.336, "slab_gap_eV": 3.371, "highest_filled_state_shares": {"O": 0.58, "Si": 0.01, "Hf": 0.03, "La": 0.0, "Tl": 0.38}, "lowest_empty_state_shares": {"O": 0.27, "Si": 0.01, "Hf": 0.02, "La": 0.05, "Tl": 0.65}, "threshold_shift_V": 0.165, "largest_force_left_eV_per_angstrom": 0.07, "dopants": {"La": {"effective_coordination_number": 4.24, "oxygen_bond_angstrom": 2.395, "share_of_its_oxygens_on_Si": 0.8, "share_of_its_oxygens_on_Hf": 0.4}, "Tl": {"effective_coordination_number": 3.32, "oxygen_bond_angstrom": 2.629, "share_of_its_oxygens_on_Si": 0.35, "share_of_its_oxygens_on_Hf": 0.76}}, "Si_O_Si_bridges": 44, "oxygens_on_one_Si": 8, "O_O_bonds": 0}, "structure_from_the_learned_potentials": {"cell_angstrom": [10.5, 10.5, 29.0], "elements": "O O O O O Si Si O O O O O O O Si O O Si O O O Si Si Si Si O O Si O O O Si O Si O O O O O O O Si O O O Si O Si O O Si Si O O Si O Si O O Si Si O O O Si O Si O O Si O Si Hf Hf Hf Hf Hf O O O O Hf O O Hf O Hf Hf Hf O O O O Hf O Hf O O O O O O O O O O O O O O O Hf Hf O Hf O Hf O O O Hf O Hf O O O O Hf O Hf O Hf Hf Hf O O O O O O O O O Hf La Tl Tl O Tl Tl Tl O O O La O O Tl", "tags": "11101111001111100001111010001011000001101101100001000001001011000110000121212121212221212211122211122221221121121221221211112211111121221221221111111111111111", "positions_angstrom": [[2.035, 6.538, 13.034], [3.962, 8.568, 12.649], [2.211, 4.903, 9.934], [6.349, 4.383, 5.655], [6.854, 8.922, 9.222], [2.476, 8.025, 12.37], [4.87, 3.577, 11.441], [5.62, 2.716, 12.537], [3.03, 7.819, 6.008], [0.044, 4.913, 8.386], [0.049, 0.473, 9.505], [8.458, 2.672, 12.176], [7.325, 7.297, 11.26], [5.492, 5.071, 11.137], [1.498, 0.271, 13.242], [4.617, 9.996, 6.176], [5.6, 1.878, 5.662], [1.66, 4.864, 8.442], [2.139, 3.711, 7.41], [2.249, 8.042, 10.7], [8.005, 4.875, 10.782], [8.161, 3.252, 10.721], [2.475, 8.989, 9.366], [7.954, 4.515, 5.92], [6.79, 5.902, 10.574], [3.749, 8.804, 8.357], [10.024, 2.492, 7.341], [2.183, 3.877, 5.789], [6.956, 2.696, 9.73], [4.959, 3.397, 7.735], [0.764, 0.769, 11.905], [1.35, 5.089, 13.557], [3.728, 3.622, 5.359], [8.817, 10.15, 6.056], [9.662, 0.844, 5.324], [1.021, 2.878, 5.194], [1.15, 9.013, 8.354], [10.422, 5.105, 14.313], [6.436, 6.331, 9.056], [2.187, 6.271, 7.847], [0.883, 4.213, 12.186], [2.001, 3.813, 11.088], [5.723, 0.973, 8.134], [9.308, 8.727, 9.967], [2.586, 0.003, 10.043], [6.803, 7.678, 8.207], [1.872, 5.429, 5.38], [10.202, 9.527, 8.838], [5.679, 7.827, 7.038], [1.462, 9.122, 13.17], [5.149, 3.364, 6.107], [10.038, 2.383, 5.714], [9.385, 9.998, 7.557], [8.171, 4.303, 7.535], [5.798, 0.552, 6.552], [4.56, 2.541, 10.151], [9.48, 3.697, 8.283], [8.848, 3.365, 5.174], [1.693, 2.476, 10.25], [4.233, 8.568, 6.843], [7.76, 8.761, 10.587], [9.423, 3.049, 9.743], [7.244, 10.468, 6.173], [8.555, 5.945, 5.403], [9.135, 7.288, 6.122], [3.359, 3.842, 11.944], [5.587, 2.416, 8.888], [8.223, 7.359, 7.481], [0.26, 7.228, 6.3], [1.817, 6.752, 6.336], [8.934, 8.699, 5.321], [1.274, 0.941, 10.394], [0.985, 1.385, 23.39], [4.96, 5.06, 19.601], [3.58, 3.136, 22.305], [2.707, 10.151, 18.135], [8.828, 6.635, 22.282], [3.562, 4.73, 18.212], [2.463, 4.884, 22.01], [7.697, 2.667, 15.958], [7.708, 4.886, 21.997], [6.216, 1.318, 15.964], [4.95, 3.14, 23.779], [7.392, 10.13, 23.815], [6.244, 1.384, 23.401], [8.989, 6.61, 20.215], [3.58, 6.637, 22.302], [10.138, 5.009, 19.621], [8.826, 10.135, 22.281], [2.137, 3.133, 23.826], [0.818, 6.52, 19.144], [2.584, 0.083, 16.178], [1.713, 2.815, 16.808], [6.245, 4.885, 23.399], [10.195, 3.135, 23.757], [0.989, 4.883, 23.392], [7.338, 9.864, 11.656], [4.527, 2.351, 15.574], [1.634, 1.094, 19.145], [4.99, 1.392, 21.82], [4.99, 8.386, 21.818], [7.394, 6.635, 23.813], [2.135, 6.636, 23.819], [8.835, 8.472, 18.138], [7.709, 8.385, 21.994], [10.237, 1.389, 21.8], [6.603, 1.528, 18.266], [4.086, 3.046, 20.165], [10.238, 8.389, 21.802], [8.915, 3.107, 20.069], [6.135, 0.349, 14.233], [6.246, 8.383, 23.397], [8.004, 3.134, 18.037], [7.393, 3.136, 23.815], [0.989, 8.386, 23.39], [3.803, 10.162, 20.136], [3.578, 10.138, 22.302], [4.949, 10.138, 23.774], [9.304, 10.192, 20.121], [2.134, 10.136, 23.823], [2.588, 1.987, 15.273], [9.265, 4.664, 17.856], [5.149, 1.203, 19.702], [7.001, 10.053, 16.615], [10.196, 6.636, 23.756], [4.949, 6.637, 23.778], [3.963, 1.386, 18.124], [10.195, 8.199, 19.585], [6.065, 6.747, 19.072], [4.968, 8.265, 19.67], [3.984, 8.606, 17.978], [10.339, 1.549, 19.726], [8.826, 3.136, 22.282], [2.601, 2.967, 18.552], [2.462, 1.388, 22.007], [10.237, 4.884, 21.804], [2.336, 4.075, 14.398], [2.464, 8.389, 22.009], [4.988, 4.89, 21.819], [1.038, 9.088, 18.36], [10.193, 10.141, 23.756], [7.708, 1.385, 22.004], [6.462, 4.121, 18.694], [7.871, 10.232, 18.389], [9.505, 3.028, 14.093], [7.485, 6.578, 17.102], [0.104, 9.234, 16.01], [0.684, 1.128, 14.403], [2.214, 6.488, 17.167], [7.736, 8.923, 14.031], [4.777, 4.664, 14.628], [3.004, 0.864, 13.404], [9.209, 1.329, 18.062], [3.786, 6.688, 20.246], [5.165, 0.383, 12.216], [0.975, 3.447, 19.643], [6.347, 9.894, 19.667], [4.366, 8.682, 15.249]]}, "structure_after_r2SCAN": {"cell_angstrom": [10.5, 10.5, 29.0], "elements": "O O O O O Si Si O O O O O O O Si O O Si O O O Si Si Si Si O O Si O O O Si O Si O O O O O O O Si O O O Si O Si O O Si Si O O Si O Si O O Si Si O O O Si O Si O O Si O Si Hf Hf Hf Hf Hf O O O O Hf O O Hf O Hf Hf Hf O O O O Hf O Hf O O O O O O O O O O O O O O O Hf Hf O Hf O Hf O O O Hf O Hf O O O O Hf O Hf O Hf Hf Hf O O O O O O O O O Hf La Tl Tl O Tl Tl Tl O O O La O O Tl", "tags": "11101111001111100001111010001011000001101101100001000001001011000110000121212121212221212211122211122221221121121221221211112211111121221221221111111111111111", "positions_angstrom": [[2.17, 6.545, 13.022], [4.103, 8.56, 12.615], [2.208, 4.907, 9.933], [6.349, 4.383, 5.655], [6.869, 8.919, 9.224], [2.614, 8.025, 12.344], [4.884, 3.574, 11.39], [5.676, 2.762, 12.498], [3.03, 7.819, 6.008], [0.044, 4.913, 8.386], [0.016, 0.468, 9.526], [8.499, 2.656, 12.172], [7.332, 7.291, 11.252], [5.479, 5.078, 11.093], [1.624, 0.293, 13.194], [4.617, 9.996, 6.176], [5.6, 1.878, 5.662], [1.66, 4.864, 8.442], [2.139, 3.711, 7.41], [2.341, 8.03, 10.686], [7.997, 4.865, 10.797], [8.167, 3.246, 10.728], [2.48, 8.995, 9.362], [7.954, 4.515, 5.92], [6.793, 5.903, 10.563], [3.749, 8.804, 8.357], [10.024, 2.492, 7.341], [2.183, 3.877, 5.789], [6.963, 2.693, 9.727], [4.959, 3.397, 7.735], [0.769, 0.788, 11.923], [1.522, 5.092, 13.567], [3.728, 3.622, 5.359], [8.817, 10.15, 6.056], [9.662, 0.844, 5.324], [1.021, 2.878, 5.194], [1.15, 9.013, 8.354], [10.623, 5.101, 14.371], [6.446, 6.326, 9.044], [2.187, 6.271, 7.847], [0.95, 4.211, 12.221], [2.018, 3.803, 11.074], [5.723, 0.973, 8.134], [9.331, 8.688, 9.952], [2.556, 0.007, 10.031], [6.803, 7.678, 8.207], [1.872, 5.429, 5.38], [10.202, 9.527, 8.838], [5.679, 7.827, 7.038], [1.612, 9.148, 13.108], [5.149, 3.364, 6.107], [10.038, 2.383, 5.714], [9.385, 9.998, 7.557], [8.171, 4.303, 7.535], [5.798, 0.552, 6.552], [4.565, 2.524, 10.129], [9.48, 3.697, 8.283], [8.848, 3.365, 5.174], [1.665, 2.481, 10.237], [4.233, 8.568, 6.843], [7.791, 8.74, 10.579], [9.424, 3.053, 9.742], [7.244, 10.468, 6.173], [8.555, 5.945, 5.403], [9.135, 7.288, 6.122], [3.384, 3.816, 11.904], [5.596, 2.413, 8.882], [8.223, 7.359, 7.481], [0.26, 7.228, 6.3], [1.817, 6.752, 6.336], [8.934, 8.699, 5.321], [1.255, 0.944, 10.393], [1.631, 1.28, 23.24], [5.587, 4.973, 19.451], [4.226, 3.031, 22.155], [3.31, 10.062, 17.913], [9.474, 6.53, 22.132], [4.2, 4.632, 18.054], [3.11, 4.779, 21.859], [7.968, 2.577, 15.93], [8.354, 4.781, 21.847], [6.404, 1.28, 16.146], [5.597, 3.035, 23.628], [8.039, 10.025, 23.665], [6.891, 1.279, 23.251], [9.623, 6.501, 20.068], [4.227, 6.532, 22.152], [10.767, 4.902, 19.466], [9.472, 10.03, 22.131], [2.783, 3.028, 23.676], [1.424, 6.413, 18.955], [3.054, 0.076, 16.017], [2.197, 2.768, 16.762], [6.891, 4.78, 23.248], [10.841, 3.03, 23.607], [1.636, 4.778, 23.242], [7.43, 9.874, 11.638], [4.833, 2.407, 15.425], [2.339, 1.02, 18.993], [5.636, 1.287, 21.67], [5.636, 8.281, 21.668], [8.04, 6.531, 23.663], [2.782, 6.531, 23.668], [9.452, 8.384, 17.988], [8.356, 8.28, 21.844], [10.883, 1.284, 21.65], [7.283, 1.455, 18.329], [4.715, 2.911, 19.999], [10.884, 8.284, 21.652], [9.578, 2.993, 19.929], [6.233, 0.285, 14.383], [6.893, 8.278, 23.247], [8.606, 3.039, 17.907], [8.039, 3.032, 23.665], [1.635, 8.282, 23.239], [4.418, 10.057, 19.975], [4.224, 10.034, 22.151], [5.595, 10.034, 23.623], [9.949, 10.101, 19.975], [2.781, 10.031, 23.672], [2.91, 2.031, 15.121], [9.862, 4.568, 17.717], [5.775, 1.056, 19.604], [7.495, 10.061, 16.552], [10.842, 6.532, 23.606], [5.595, 6.532, 23.628], [4.763, 1.243, 17.835], [10.811, 8.097, 19.438], [6.673, 6.654, 18.896], [5.578, 8.167, 19.493], [4.625, 8.548, 17.783], [11.002, 1.453, 19.557], [9.472, 3.031, 22.132], [3.242, 2.878, 18.4], [3.108, 1.283, 21.857], [10.884, 4.779, 21.654], [2.544, 4.065, 14.343], [3.11, 8.284, 21.858], [5.634, 4.785, 21.669], [1.688, 8.99, 18.268], [10.839, 10.036, 23.605], [8.355, 1.28, 21.853], [7.096, 4.05, 18.579], [8.494, 10.146, 18.254], [9.705, 3.017, 14.026], [8.129, 6.487, 16.926], [0.719, 9.014, 15.878], [0.895, 1.106, 14.425], [2.829, 6.367, 17.006], [8.287, 9.328, 14.028], [5.206, 4.577, 14.44], [3.121, 0.923, 13.23], [9.852, 1.238, 17.906], [4.408, 6.596, 20.093], [5.33, 0.374, 12.319], [1.637, 3.358, 19.5], [6.977, 9.76, 19.547], [4.997, 8.405, 15.075]]}, "run_times": ["melt and quench of 2 cells with the learned potential PET-MAD, 64 runs (158 atoms): 2,806 to 4,915 s each on 4 vCPUs (AMD EPYC, Intel Xeon).", "r²SCAN relaxation, 125 runs (158 atoms): 82 to 870 s each on 16 vCPUs (AMD EPYC, Intel Xeon).", "HSE06 single point, 4 runs (158 atoms): 416 to 994 s each on 16 vCPUs (AMD EPYC, Intel Xeon)."]}